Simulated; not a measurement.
{"formula": "MgIn2GaSn2", "space_group": "Ibam", "property": "optical response and colour of a metal", "method": {"name": "r²SCAN", "program": "dft", "known_error": "In our tests on 21 metals, its reflectance near 633 nm missed the measured one by 4 percentage points in the median, but by 19 to 28 in copper, TiN and AuAl₂, and in an earlier test by 38 in VN."}, "notes": ["The spectrum is that of independent particles, without local fields or spin–orbit coupling. The free electrons' damping isn't calculated, but taken as 0.1 eV. The transitions between bands are smeared by 0.1 eV, and their lifetimes, which would smooth peaks and dips, are left out.", "A reflectance is a flat surface's at normal incidence, and the colour is that of its mirror reflection in daylight. They and ε are means over polarisations. The film is free-standing and has that mean ε, and the sunlight is AM1.5G. The sphere is far smaller than the wavelength, and a value for a range is a mean over photon energy.", "The lowest plasmon is taken as the first energy at which ε₁ rises through zero with an ε₂ under 2, or under 5 if that zero is sharp. The strongest peak of energy loss can lie far higher. Over 8 eV ε₁ often grazes zero, so the plasmon can be many eV wide, and another zero could have counted. Its energy hasn't been tested against measurement.", "The remaining notes are on the crystal's structure and ground state.", "r²SCAN puts grey tin, the reference for Sn, about 0.1 eV per atom too far below white tin, the metal (against the real difference in Mehl et al., arXiv:2010.07168). So a metal's formation energy can be about 0.1 eV too high for each Sn atom, as our fit to measured intermetallics also finds, with a wide scatter. That changes its energy above the hull only where elemental Sn is a competing phase."], "values": {"unscreened_plasma_energy_of_free_electrons_eV": 5.26, "least_unscreened_plasma_energy_over_polarisations_eV": 3.95, "polarisation_of_plasmon_and_onset": "along a", "lowest_plasmon_eV": 12.32, "interband_onset_eV": null, "reflectance_percent": {"450 nm": 77, "550 nm": 77, "633 nm": 77, "650 nm": 78}, "permittivity_at_633_nm": {"ε1": -26, "ε2": 32}, "interband_ε2": {"0.5 eV": 110, "0.75 eV": 92, "1 eV": 82, "1.25 eV": 74, "1.5 eV": 53, "2 eV": 31, "3 eV": 12, "5 eV": 2.3}, "plasmonic_quality_−ε1/ε2_at_633_nm": 0.82, "colour_CIELAB": {"L*": 90, "a*": 0, "b*": 0, "C*": 0}, "sunlight_absorbed_by_an_opaque_piece_percent": 22, "daylight_through_a_10_nm_film_percent": 12, "width_of_hyperbolic_range_eV": 0.0, "absorption_of_a_small_sphere_in_water_um2_per_um3": {"400 to 700 nm": 7.4, "700 to 1350 nm": 2.0}, "mean_interband_ε2_from_800_to_2500_nm": 81}, "structure": {"cell": {"a": 6.391, "b": 14.441, "c": 6.588}, "sites": [["Mg", "4a", 0, 0, 0.25], ["In", "8j", 0.237, 0.1653, 0], ["Ga", "4b", 0.5, 0, 0.25], ["Sn", "8j", 0.2306, 0.3718, 0]], "relaxed_in": "r²SCAN", "starting_structure": "a calculated one from the Alexandria database"}, "ground_state": {"method": "r²SCAN", "program": "dft", "energy_above_hull_meV_per_atom": 81, "magnetic_order": "none"}, "notes_on_the_results": {"notes": ["The free electrons' plasma energy is 5.26 eV (6.0 along a, 3.9 along b and 5.5 along c). The plasmon is given for light polarised along a, where the crystal conducts best. With the transitions between bands, the lowest plasmon lies at 12.32 eV, where that polarisation's ε₁ rises through zero and ε₂, with the free electrons' part, is 0.15.", "For light polarised along a, the ε₂ of the transitions between bands is already over 1 at 0.3 eV, the lowest energy that is looked at, so no onset is given. A clear window, in which it stays under 1 just above the plasmon, is looked for only where the plasmon lies under 5 eV.", "At 633 nm, depending on the polarisation, it reflects 80% along a, 75% along b and 78% along c, a contrast of 5 points.", "The absorption of a small sphere of it in water has no strong, clear peak between 0.5 and 5 eV, but rises to 79 μm² per μm³ by 5 eV. The sphere's plasmon needs ε₁ near −3.5 and a small ε₂.", "From 0.50 eV to 1.08 eV, ε₁ is negative for one polarisation and positive for another. But to count as hyperbolic it has to be larger in size than ε₂ in both, and no such range is 0.05 eV wide. Within that stretch it comes nearest at 0.72 eV, where ε is −54 + 106i along a, 42 + 87i along b and −45 + 105i along c."]}, "run_times": {"this_property": ["r²SCAN single point with independent-particle optics (12 atoms, 200 k-points, 100-point k-mesh for the optics, 164 bands, k·p interpolation between the k-points): 3.2 min on 4 vCPUs (Intel Xeon)."]}}